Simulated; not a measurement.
{"series": "Wurtzites with 8 Lu on cation sites, in a cell of 48 formula units, stress-free", "what_changes": "the host", "about": "These values are gathered from the members' own records, and the series may have further members that aren't given here. A pair of members is compared in the methods that have both. The methods disagree on it if two put it in opposite orders, each by more than any stated margin, and it's otherwise too close to tell if one is within that margin. Signs are counted likewise. A percentage is null where the mean size is within the margin. Agreement between methods doesn't show that they're right.", "quantities": [{"quantity": "the rock salt phase's energy over the wurtzite phase's, in meV per formula unit", "methods_and_checks": ["DFT, from structures that the learned potential PET-MAD proposed. Each semilocal functional has its own relaxations, and any other method is a single point on those of r²SCAN+rVV10. Rock salt's cations are always quasi-random. The nearest checks against measurements follow, for r²SCAN+rVV10. The dopant's share past which rock salt is lower than wurtzite, against where it first appears in films: 33% off on 4 values (mark 25%). This missed our marks. It's 49% against 35 to 40% in AlScN, 37% against 58% in ZnMgO, and 19% against 30% in AlCrN."], "members": [{"member": "AlN", "r²SCAN+rVV10": 314.3, "r²SCAN": 358.8, "PBEsol": 221.9, "LDA": 210.5, "HSE06": 321.5}, {"member": "GaN", "r²SCAN+rVV10": 633.8, "r²SCAN": 689.7, "PBEsol": 600.9, "LDA": 610.4, "HSE06": 701.6}, {"member": "Al0.67Sc0.33N", "r²SCAN+rVV10": 51.9, "r²SCAN": 99.4, "PBEsol": -7.3, "LDA": -29.8, "HSE06": 79.3}, {"member": "Al0.83Sc0.17N", "r²SCAN+rVV10": 167.5, "r²SCAN": 214.0, "PBEsol": 91.3, "LDA": 72.7, "HSE06": 184.5}, {"member": "Ga0.75Sc0.25N", "r²SCAN+rVV10": 265.8, "r²SCAN": 321.6, "PBEsol": 244.9, "LDA": 233.1, "HSE06": 332.0}], "agreement": {"margin": 2.0, "all methods": {"on_each_member's_sign": {"agree": 4, "disagree": 1}, "on_each_pair's_order": {"agree": 9, "disagree": 1}}, "r²SCAN against r²SCAN+rVV10": {"on_each_member's_sign": {"agree": 5, "disagree": 0}, "on_each_pair's_order": {"agree": 10, "disagree": 0}, "mean_difference": 50.0, "mean_absolute_difference_as_percent_of_the_mean_size": 17.5, "mean_absolute_difference_in_changes_between_members_as_percent_of_their_mean_size": 2.4}, "PBEsol against r²SCAN+rVV10": {"on_each_member's_sign": {"agree": 4, "disagree": 1}, "on_each_pair's_order": {"agree": 9, "disagree": 1}, "mean_difference": -56.3, "mean_absolute_difference_as_percent_of_the_mean_size": 19.6, "mean_absolute_difference_in_changes_between_members_as_percent_of_their_mean_size": 14.2}, "LDA against r²SCAN+rVV10": {"on_each_member's_sign": {"agree": 4, "disagree": 1}, "on_each_pair's_order": {"agree": 9, "disagree": 1}, "mean_difference": -67.3, "mean_absolute_difference_as_percent_of_the_mean_size": 23.5, "mean_absolute_difference_in_changes_between_members_as_percent_of_their_mean_size": 17.0}, "HSE06 against r²SCAN+rVV10": {"on_each_member's_sign": {"agree": 5, "disagree": 0}, "on_each_pair's_order": {"agree": 9, "disagree": 1}, "mean_difference": 37.1, "mean_absolute_difference_as_percent_of_the_mean_size": 12.9, "mean_absolute_difference_in_changes_between_members_as_percent_of_their_mean_size": 13.0}}}, {"quantity": "the wurtzite phase's gap, in eV", "methods_and_checks": ["DFT, from structures that the learned potential PET-MAD proposed. Each semilocal functional has its own relaxations, and any other method is a single point on those of r²SCAN+rVV10. The gap counts a defect's level. The nearest checks against measurements follow. The HSE06 gap, against AlScN, AlBN, AlYN and ZnMgO films: 12% off on 13 values (mark 10%); the changes are 39% off; 7 of 8 go the right way. This missed our marks."], "members": [{"member": "AlN", "r²SCAN+rVV10": 4.15, "r²SCAN": 4.17, "PBEsol": 3.51, "LDA": 3.75, "HSE06": 4.92}, {"member": "GaN", "r²SCAN+rVV10": 2.42, "r²SCAN": 2.42, "PBEsol": 1.98, "LDA": 2.21, "HSE06": 3.26}, {"member": "Al0.67Sc0.33N", "r²SCAN+rVV10": 3.23, "r²SCAN": 3.32, "PBEsol": 2.63, "LDA": 2.4, "HSE06": 4.07}, {"member": "Al0.83Sc0.17N", "r²SCAN+rVV10": 3.75, "r²SCAN": 3.78, "PBEsol": 3.24, "LDA": 3.31, "HSE06": 4.55}, {"member": "Ga0.75Sc0.25N", "r²SCAN+rVV10": 2.7, "r²SCAN": 2.72, "PBEsol": 2.27, "LDA": 2.44, "HSE06": 3.49}], "agreement": {"margin": 0.03, "all methods": {"on_each_member's_sign": {"agree": 5, "disagree": 0}, "on_each_pair's_order": {"agree": 9, "disagree": 1}}, "r²SCAN against r²SCAN+rVV10": {"on_each_member's_sign": {"agree": 5, "disagree": 0}, "on_each_pair's_order": {"agree": 10, "disagree": 0}, "mean_difference": 0.032, "mean_absolute_difference_as_percent_of_the_mean_size": 1.0, "mean_absolute_difference_in_changes_between_members_as_percent_of_their_mean_size": 4.2}, "PBEsol against r²SCAN+rVV10": {"on_each_member's_sign": {"agree": 5, "disagree": 0}, "on_each_pair's_order": {"agree": 10, "disagree": 0}, "mean_difference": -0.524, "mean_absolute_difference_as_percent_of_the_mean_size": 16.1, "mean_absolute_difference_in_changes_between_members_as_percent_of_their_mean_size": 12.9}, "LDA against r²SCAN+rVV10": {"on_each_member's_sign": {"agree": 5, "disagree": 0}, "on_each_pair's_order": {"agree": 9, "disagree": 1}, "mean_difference": -0.428, "mean_absolute_difference_as_percent_of_the_mean_size": 13.2, "mean_absolute_difference_in_changes_between_members_as_percent_of_their_mean_size": 31.5}, "HSE06 against r²SCAN+rVV10": {"on_each_member's_sign": {"agree": 5, "disagree": 0}, "on_each_pair's_order": {"agree": 10, "disagree": 0}, "mean_difference": 0.808, "mean_absolute_difference_as_percent_of_the_mean_size": 24.9, "mean_absolute_difference_in_changes_between_members_as_percent_of_their_mean_size": 4.2}}}, {"quantity": "the barrier to uniform reversal by the layered hexagonal structure, in meV per formula unit", "methods_and_checks": ["DFT, from structures that the learned potential PET-MAD proposed. Each semilocal functional has its own relaxations, and any other method is a single point on those of r²SCAN+rVV10. A barrier is its top over the starting state, so it leaves out the larger climb from any lower structure on the way. Barriers have no measured values. The nearest checks against measurements follow, for r²SCAN+rVV10. The steepest slope of a uniform reversal's energy against its polarisation, in stress-free cells, against alloy films' coercive fields: 4.0 times as large on 9 values (mark 50%). This missed our marks. In clamped AlScN it's 6 times. Films switch by nuclei and moving walls. That slope's relative changes, against those of coercive fields: the changes are 39% off; 12 of 14 go the right way. This met our marks."], "members": [{"member": "AlN", "r²SCAN+rVV10": 203.2, "r²SCAN": 213.4, "PBEsol": 163.1, "LDA": 160.4, "HSE06": 204.8}, {"member": "GaN", "r²SCAN+rVV10": 352.1, "r²SCAN": 360.3, "PBEsol": 329.8, "LDA": 340.5, "HSE06": 357.8}, {"member": "Al0.67Sc0.33N", "r²SCAN+rVV10": 65.0, "r²SCAN": 74.5, "PBEsol": 36.6, "LDA": 30.4, "HSE06": 67.0}, {"member": "Al0.83Sc0.17N", "r²SCAN+rVV10": 126.2, "r²SCAN": 136.5, "PBEsol": 90.1, "LDA": 84.4, "HSE06": 126.6}, {"member": "Ga0.75Sc0.25N", "r²SCAN+rVV10": 154.1, "r²SCAN": 165.1, "PBEsol": 135.8, "LDA": 134.2, "HSE06": 164.0}], "agreement": {"margin": 2.0, "all methods": {"on_each_member's_sign": {"agree": 5, "disagree": 0}, "on_each_pair's_order": {"agree": 10, "disagree": 0}}, "r²SCAN against r²SCAN+rVV10": {"on_each_member's_sign": {"agree": 5, "disagree": 0}, "on_each_pair's_order": {"agree": 10, "disagree": 0}, "mean_difference": 9.84, "mean_absolute_difference_as_percent_of_the_mean_size": 5.5, "mean_absolute_difference_in_changes_between_members_as_percent_of_their_mean_size": 1.0}, "PBEsol against r²SCAN+rVV10": {"on_each_member's_sign": {"agree": 5, "disagree": 0}, "on_each_pair's_order": {"agree": 10, "disagree": 0}, "mean_difference": -29.0, "mean_absolute_difference_as_percent_of_the_mean_size": 16.1, "mean_absolute_difference_in_changes_between_members_as_percent_of_their_mean_size": 8.8}, "LDA against r²SCAN+rVV10": {"on_each_member's_sign": {"agree": 5, "disagree": 0}, "on_each_pair's_order": {"agree": 10, "disagree": 0}, "mean_difference": -30.1, "mean_absolute_difference_as_percent_of_the_mean_size": 16.7, "mean_absolute_difference_in_changes_between_members_as_percent_of_their_mean_size": 12.9}, "HSE06 against r²SCAN+rVV10": {"on_each_member's_sign": {"agree": 5, "disagree": 0}, "on_each_pair's_order": {"agree": 10, "disagree": 0}, "mean_difference": 3.92, "mean_absolute_difference_as_percent_of_the_mean_size": 2.2, "mean_absolute_difference_in_changes_between_members_as_percent_of_their_mean_size": 3.5}}}, {"quantity": "the barrier on the lowest free path found, in meV per formula unit", "methods_and_checks": ["DFT, from structures that the learned potential PET-MAD proposed. Each semilocal functional has its own relaxations, and any other method is a single point on those of r²SCAN+rVV10. A barrier is its top over the starting state, so it leaves out the larger climb from any lower structure on the way. On a free path the rows of atoms needn't reverse in step, so its barrier depends on the cell's size. The main method is r²SCAN+rVV10. The other methods have only the saddle that is highest in the main one. Barriers have no measured values. The nearest checks against measurements follow, for r²SCAN+rVV10. The steepest slope of a uniform reversal's energy against its polarisation, in stress-free cells, against alloy films' coercive fields: 4.0 times as large on 9 values (mark 50%). This missed our marks. In clamped AlScN it's 6 times. Films switch by nuclei and moving walls. That slope's relative changes, against those of coercive fields: the changes are 39% off; 12 of 14 go the right way. This met our marks."], "members": [{"member": "AlN", "r²SCAN+rVV10": 76.5, "r²SCAN": 73.6, "PBEsol": 73.8, "LDA": 76.9, "HSE06": 71.6}, {"member": "GaN", "r²SCAN+rVV10": 99.6, "r²SCAN": 94.3, "PBEsol": 93.4, "LDA": 99.8, "HSE06": 89.8}, {"member": "Al0.67Sc0.33N", "note": "Its own record lists a doubt. In LDA no saddle was found near the free path's top, so it has no value there.", "r²SCAN+rVV10": 43.1, "r²SCAN": 45.8, "PBEsol": 26.1, "HSE06": 42.1}, {"member": "Al0.83Sc0.17N", "r²SCAN+rVV10": 59.8, "r²SCAN": 56.6, "PBEsol": 57.5, "LDA": 60.3, "HSE06": 53.2}, {"member": "Ga0.75Sc0.25N", "r²SCAN+rVV10": 67.3, "r²SCAN": 65.6, "PBEsol": 62.3, "LDA": 64.6, "HSE06": 63.3}], "agreement": {"margin": 2.0, "all methods": {"on_each_member's_sign": {"agree": 5, "disagree": 0}, "on_each_pair's_order": {"agree": 10, "disagree": 0}}, "r²SCAN against r²SCAN+rVV10": {"on_each_member's_sign": {"agree": 5, "disagree": 0}, "on_each_pair's_order": {"agree": 10, "disagree": 0}, "mean_difference": -2.08, "mean_absolute_difference_as_percent_of_the_mean_size": 4.6, "mean_absolute_difference_in_changes_between_members_as_percent_of_their_mean_size": 13.5}, "PBEsol against r²SCAN+rVV10": {"on_each_member's_sign": {"agree": 5, "disagree": 0}, "on_each_pair's_order": {"agree": 10, "disagree": 0}, "mean_difference": -6.64, "mean_absolute_difference_as_percent_of_the_mean_size": 9.6, "mean_absolute_difference_in_changes_between_members_as_percent_of_their_mean_size": 25.4}, "HSE06 against r²SCAN+rVV10": {"on_each_member's_sign": {"agree": 5, "disagree": 0}, "on_each_pair's_order": {"agree": 10, "disagree": 0}, "mean_difference": -5.26, "mean_absolute_difference_as_percent_of_the_mean_size": 7.6, "mean_absolute_difference_in_changes_between_members_as_percent_of_their_mean_size": 15.6}, "LDA against r²SCAN+rVV10": {"on_each_member's_sign": {"agree": 4, "disagree": 0}, "on_each_pair's_order": {"agree": 6, "disagree": 0}, "mean_difference": -0.4, "mean_absolute_difference_as_percent_of_the_mean_size": 1.3, "mean_absolute_difference_in_changes_between_members_as_percent_of_their_mean_size": 7.6}}}, {"quantity": "the polarisation that reverses by the layered hexagonal structure, in μC/cm²", "methods_and_checks": ["DFT, from structures that the learned potential PET-MAD proposed. Each semilocal functional has its own relaxations, and any other method is a single point on those of r²SCAN+rVV10. The nearest checks against measurements follow, for r²SCAN+rVV10. The polarisation, against the remanent one of AlScN, AlBN, AlYN, AlGdN, GaScN and ZnMgO films: 7% off on 15 values (mark 10%); the changes are 37% off; 6 of 6 go the right way. This met our marks."], "members": [{"member": "AlN", "r²SCAN+rVV10": 121.8, "r²SCAN": 121.7, "PBEsol": 120.8, "LDA": 122.6}, {"member": "GaN", "r²SCAN+rVV10": 123.2, "r²SCAN": 122.7, "PBEsol": 123.1, "LDA": 125.6}, {"member": "Al0.67Sc0.33N", "r²SCAN+rVV10": 89.5, "r²SCAN": 91.8, "PBEsol": 84.2, "LDA": 80.0}, {"member": "Al0.83Sc0.17N", "r²SCAN+rVV10": 109.6, "r²SCAN": 109.9, "PBEsol": 108.2, "LDA": 109.1}, {"member": "Ga0.75Sc0.25N", "r²SCAN+rVV10": 106.3, "r²SCAN": 107.1, "PBEsol": 106.6, "LDA": 107.7}], "agreement": {"margin": 0.3, "all methods": {"on_each_member's_sign": {"agree": 5, "disagree": 0}, "on_each_pair's_order": {"agree": 10, "disagree": 0}}, "r²SCAN against r²SCAN+rVV10": {"on_each_member's_sign": {"agree": 5, "disagree": 0}, "on_each_pair's_order": {"agree": 10, "disagree": 0}, "mean_difference": 0.56, "mean_absolute_difference_as_percent_of_the_mean_size": 0.7, "mean_absolute_difference_in_changes_between_members_as_percent_of_their_mean_size": 7.8}, "PBEsol against r²SCAN+rVV10": {"on_each_member's_sign": {"agree": 5, "disagree": 0}, "on_each_pair's_order": {"agree": 10, "disagree": 0}, "mean_difference": -1.5, "mean_absolute_difference_as_percent_of_the_mean_size": 1.5, "mean_absolute_difference_in_changes_between_members_as_percent_of_their_mean_size": 15.1}, "LDA against r²SCAN+rVV10": {"on_each_member's_sign": {"agree": 5, "disagree": 0}, "on_each_pair's_order": {"agree": 10, "disagree": 0}, "mean_difference": -1.08, "mean_absolute_difference_as_percent_of_the_mean_size": 2.7, "mean_absolute_difference_in_changes_between_members_as_percent_of_their_mean_size": 31.0}}}]}